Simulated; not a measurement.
{"formula": "Ba7Sn3O2", "space_group": "Cmmm", "property": "magnetic ground state among collinear orders", "method": {"name": "r²SCAN", "program": "dft", "known_error": "On metals with no moment on V to Ni or in an f shell in our tests, it told rightly whether a magnet has a net moment or is an antiferromagnet in 4 of 7, gave moments to 7 of 18 that have no magnetic order, and made weak magnets' moments several times too large. Its competing phases and elements may have used one too. Put on one zero, their energies agreed within 0.13 meV per atom in nine of ten, but about one magnetic run in fifty ended in another state."}, "notes": ["The moments are spins alone, and a site's is that within a sphere whose radius is about 0.4 of its atom's shortest bond.", "A label such as Sn2 counts that element's sites, in the structure's order.", "The values with spin–orbit coupling rest on a further run, with no atom moved and the spins started along c. All the others leave it out."], "caution": "Some of these results are doubtful; see the notes after them.", "values": {"magnetic_order": "antiferromagnetic", "kind_of_order_is_decided_in_this_method": true, "net_moment_μB_per_formula_unit": 0.0, "site_moments_μB": {"Sn2": [0.28, -0.28]}, "with_spin_orbit": {"sizes_of_spin_moments_μB": {"Sn": {"from": 0.0, "to": 0.26}}}, "without_it_on_the_same_k_points": {"sizes_of_spin_moments_μB": {"Sn": {"from": 0.0, "to": 0.27}}}, "list_of_orders": [{"order": "the ground state's order (spins opposed in all of the Sn2–Sn2 pairs at 5.33 Å and all at 10.55 Å)", "energy_meV_per_magnetic_atom": -18.1}, {"order": "spins opposed in all of the Sn2–Sn2 pairs at 5.33 Å and none at 10.55 Å", "energy_meV_per_magnetic_atom": -15.1}, {"order": "spins opposed in none of the Sn2–Sn2 pairs at 5.33 Å and all at 10.55 Å", "energy_meV_per_magnetic_atom": -8.7}, {"order": "parallel spins", "energy_meV_per_magnetic_atom": 0}]}, "structure": {"cell": {"a": 5.536, "b": 27.269, "c": 5.331}, "sites": [["Ba", "2a", 0, 0, 0], ["Ba", "4i", 0, 0.204, 0], ["Ba", "4i", 0, 0.3989, 0], ["Ba", "4j", 0, 0.0998, 0.5], ["Sn", "2c", 0.5, 0, 0.5], ["Sn", "4j", 0, 0.3065, 0.5], ["O", "4i", 0, 0.1015, 0]], "relaxed_in": "r²SCAN", "starting_structure": "a calculated one from the Alexandria database"}, "ground_state": {"method": "r²SCAN", "program": "dft", "energy_above_hull_meV_per_atom": 88}, "notes_on_the_results": {"notes": ["By their coarse meshes of k-points, the list's energies can be several meV off.", "Spins are parallel out to 4.14 Å, and opposed in all of the Sn2–Sn2 pairs at 5.33 Å and in none at 5.54 Å. DFT often gives a metal weak moments that the real one lacks, so this one's may not be real.", "This is the lowest state found from 13 collinear starts. The list's distances and energies, per magnetic atom, are from rougher runs with fewer k-points, on the structure relaxed from parallel spins. With the full k-points, and relaxed only where that promised a gain, this state lies 17.8 meV per magnetic atom below parallel spins. Relaxing this order promised next to no gain, so its structure is the one to which the parallel start relaxed. The list leaves out the state without moments, which lies at +3.1. The atoms that count as magnetic here are 2/3 of the Sn."]}}